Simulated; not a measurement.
{"formula": "Sr4CaS5", "space_group": "I4/mmm", "property": "relaxed structure and formation energy", "method": {"name": "r²SCAN+rVV10", "program": "dft", "known_error": "On compounds with a large volume per atom in our tests, it missed measured formation enthalpies by 0.06 eV per atom and volumes by 1.7% on average. Its competing phases and elements may have used one too. Put on one zero, their energies agreed within 0.13 meV per atom in nine of ten, but about one magnetic run in fifty ended in another state."}, "notes": ["A learned potential took the relaxation's first steps, and DFT finished it. No distortion of lower symmetry was looked for, except any that an order of spins or orbitals brings, so the crystal may be unstable against one.", "The hull is built from a list of measured and predicted phases of these elements, in the same method. Most of those were relaxed by a learned potential and then loosely by DFT, which in a few left the potential's cell as it was.", "A label such as Sr1 counts that element's sites, in the structure's order.", "The formation energy is relative to fcc Sr (ferromagnetic in r²SCAN+rVV10, unlike the real metal; the moments lower that metal by about 8 meV per Sr atom), fcc Ca and orthorhombic S₈.", "Our list of phases has no other structure of this formula, so none was compared.", "The gap in r²SCAN+rVV10 is typically 20 to 30% too narrow, by our tests."], "values": {"formation_energy_eV_per_atom": -2.473, "energy_above_hull_meV_per_atom": 15, "cohesive_energy_eV_per_atom": 5.01, "band_gap_eV": 2.81, "gap_is_direct": false, "least_direct_gap_eV": 2.87, "density_g_per_cm3": 3.46, "volume_Å3_per_atom": 26.4, "magnetic_order": "none", "dimensions_of_bonding": 3, "is_polar": false, "nearest_neighbours_Å": {"Ca–S": 2.88, "Sr–S": 2.92}, "neighbours": {"Sr1": "6 S (4 at 2.98, 1 at 3.01 and 1 at 3.04 Å) [SrS₆ octahedron]", "Sr2": "6 S (1 at 2.92, 4 at 2.98 and 1 at 3.01 Å) [SrS₆ octahedron]", "Ca": "6 S (2 at 2.88 and 4 at 2.98 Å) [CaS₆ octahedron]", "S1": "2 Sr at 2.92 Å and 4 Ca at 2.98 Å", "S2": "1 Ca at 2.88 Å and 5 Sr (4 at 2.98 and 1 at 3.04 Å)", "S3": "6 Sr (4 at 2.98 and 2 at 3.01 Å)"}, "lowest_mixture_of_other_formulas": [{"formula": "SrS", "space_group": "Fm-3m", "share_of_atoms": 0.8, "formation_energy_eV_per_atom": -2.489, "structure_is_from": "the Materials Project"}, {"formula": "CaS", "space_group": "Fm-3m", "share_of_atoms": 0.2, "formation_energy_eV_per_atom": -2.485, "structure_is_from": "the Materials Project"}], "energy_above_that_mixture_meV_per_atom": 15}, "structure": {"cell": {"a": 4.214, "c": 29.733}, "sites": [["Sr", "4e", 0, 0, 0.199], ["Sr", "4e", 0, 0, 0.4017], ["Ca", "2a", 0, 0, 0], ["S", "2b", 0, 0, 0.5], ["S", "4e", 0, 0, 0.0969], ["S", "4e", 0, 0, 0.3004]], "relaxed_in": "r²SCAN+rVV10", "before_relaxation": {"source": "a calculated one from the Alexandria database", "space_group": "I4/mmm", "cell": {"a": 4.247, "c": 29.965}, "sites": [["Sr", "4e", 0, 0, 0.1991], ["Sr", "4e", 0, 0, 0.4019], ["Ca", "2a", 0, 0, 0], ["S", "2b", 0, 0, 0.5], ["S", "4e", 0, 0, 0.0968], ["S", "4e", 0, 0, 0.3004]]}}, "notes_on_the_results": {"notes": ["Through its 6 S, Sr1 shares edges with 12 Sr, and corners with 5 Sr (Sr–S–Sr 179 to 180°) and 1 Ca. Through its 6 S, Sr2 shares edges with 8 Sr and 4 Ca, and corners with 6 Sr (Sr–S–Sr 178 to 180°). Through its 6 S, Ca shares edges with 8 Sr and 4 Ca, and corners with 2 Sr and 4 Ca (Ca–S–Ca 180°).", "The relaxed crystal is itself among the listed phases, one from Alexandria.", "No moments survive from a start with parallel spins.", "The band gap is indirect, from Γ to the zone-boundary point k = (0, 0, 1). At their nearest, the two edges' k-points lie 0.21 Å⁻¹ apart. The least direct gap lies at a point near k = (0, 0, 0.67). Here k is in the reciprocal axes of the conventional cell."]}, "run_times": {"relaxation_and_ground_state": ["The learned potential PET-MAD, first guess at the structure, which DFT may not use (10 atoms): 10 s on 4 vCPUs (Intel Xeon).", "r²SCAN+rVV10 single point, 2 runs (10 atoms): 11 s (49 k-points, spin-polarised) and 13 s (243 k-points) on 4 vCPUs (AMD EPYC).", "r²SCAN+rVV10 relaxation (10 atoms, 49 k-points, 5 steps): 14 s on 4 vCPUs (AMD EPYC).", "r²SCAN+rVV10 single point with band energies, 3 runs (10 atoms, 49 k-points): from 11 s (bands at 6 k-points) to 15 s (bands at 15 k-points) on 4 vCPUs (AMD EPYC), summing to 41 s.", "Together these used 5.9 vCPU-minutes."]}}